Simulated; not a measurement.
{"material": "amorphous SiO₂/largely crystalline HfO₂ with an oxide layer of 75% Ge and 25% Ca", "family": "dipole layers between amorphous silica and largely crystalline hafnia", "design": {"dopant": "Ge", "codopant": "Ca", "share": 25}, "added_cations_1e14_per_cm2": {"Ca": 1.81, "Ge": 5.44}, "method": "Learned potentials made this structure. NEP89 quenched the two films, and PET-MAD relaxed them, and then, with every mass set to 25 u, melted the middle of the stack at 5000 K, held it at 3200 K for 4.5 ps, cooled it to 1400 K in 9 ps and then to 100 K, and relaxed it. r²SCAN at 500 eV (PAW, Γ point, dipole correction) then relaxed it for up to 12 steps, towards 0.12 eV/Å. Atoms tagged 0 stayed where the potentials put them, and those tagged 2 moved as one body. The undoped stacks' and crystalline oxides' values were calculated beforehand in the DFT code, with the same PAW files. A threshold shift is the vacuum step of a blank, which is the same stack with a layer of HfO₂, less this stack's.", "check_against_measurements": "This method missed its check: for six elements, differences between mean shifts were 0.32 V off, where 0.25 was allowed and predicting no change gives 0.44. That supports a large change's direction, and not its size. The other quantities are unchecked. No measured shift was compared for Ca. No measured shift was compared for Ge.", "limits": "There is no silicon channel, gate metal or fixed charge, and the layer was put at the interface by hand. The potentials have no explicit long-range electrostatics. PET-MAD's energies favour large dipoles more than r²SCAN's do, so it probably exaggerates differences between layers. The slab's free faces can set its gap. The melt's height is fixed by an assumed volume for each oxide, which the added thickness mostly repeats.", "note": "This is one small glass. Its step scatters from glass to glass by 0.6 to 1.2 V, depending on the layer, so only the mean of many is a prediction. A state's shares are as the DFT code divides it among the atoms, and another division would give other shares.", "zero_of_the_shifts": "The blank only adds HfO₂ to HfO₂, which should shift nothing, yet its vacuum step lies 0.26 ± 0.05 V from that of the stack with no layer, for an unknown cause. So the zero of these shifts is unsure by about that much, and those from the blank were mostly more negative than the measured ones. This layer's mean shift is negative from the blank and positive from the stack with no layer, so the calculation doesn't show which way it moves a threshold.", "threshold_shift_of_all_cells_V": {"mean": -0.26, "standard_error": 0.087, "cells": 128, "mean_from_the_stack_with_no_layer": 0.005}, "r2SCAN": {"vacuum_step_hafnia_less_silica_eV": -1.258, "slab_gap_eV": 2.038, "highest_filled_state_shares": {"O": 0.94, "Si": 0.06, "Hf": 0.0, "Ge": 0.0, "Ca": 0.0}, "lowest_empty_state_shares": {"O": 0.52, "Si": 0.38, "Hf": 0.02, "Ge": 0.06, "Ca": 0.01}, "threshold_shift_V": 0.374, "largest_force_left_eV_per_angstrom": 0.107, "dopants": {"Ca": {"effective_coordination_number": 5.0, "oxygen_bond_angstrom": 2.351, "share_of_its_oxygens_on_Si": 0.64, "share_of_its_oxygens_on_Hf": 0.55}, "Ge": {"effective_coordination_number": 4.3, "oxygen_bond_angstrom": 1.792, "share_of_its_oxygens_on_Si": 0.18, "share_of_its_oxygens_on_Hf": 0.73}}, "Si_O_Si_bridges": 42, "oxygens_on_one_Si": 11, "O_O_bonds": 0}, "structure_from_the_learned_potentials": {"cell_angstrom": [10.5, 10.5, 29.0], "elements": "O Si O O O O Si O O O Si O O Si O O Si Si Si O O Si O O O Si Si O Si O O O Si O O Si Si O O Si O Si O Si O O O O Si Si O O Si O O Si O O Si O O O O O O O Si O O O Si O O O Hf O O O O O Hf O O Hf O O Hf O O O Hf O O O Hf O O O Hf O Hf O O O O O O O O O O O Hf O O Hf Hf Hf O O Hf O O Hf Hf Hf Hf Hf Hf Hf O O O Hf Hf Hf O O O O O O Hf O O O O Ge O O O O Ca O Ge Ge O Ge Ge O O O Ge O Ca O", "tags": "0100100010110011011101001011001101001001100010000001001000010111011011111122122211121122122121122121112221121222221121222221212221111111211112121111111111111111111111", "positions_angstrom": [[7.891, 5.193, 6.563], [9.29, 1.907, 10.696], [6.822, 0.282, 8.293], [1.609, 0.13, 8.244], [1.837, 1.735, 10.516], [0.536, 1.276, 6.122], [8.693, 3.921, 7.227], [8.406, 7.182, 8.264], [3.04, 6.078, 13.119], [0.491, 7.145, 8.157], [8.923, 4.682, 10.31], [7.822, 1.921, 10.078], [2.058, 3.404, 5.613], [9.74, 7.282, 9.203], [9.826, 5.997, 10.206], [10.389, 9.178, 12.955], [4.563, 2.6, 8.502], [2.113, 5.86, 11.808], [2.878, 2.779, 11.214], [7.498, 4.984, 10.931], [5.439, 8.671, 7.996], [10.136, 7.986, 11.857], [3.94, 5.146, 5.475], [1.858, 6.798, 5.884], [5.274, 5.682, 9.741], [4.308, 0.776, 6.173], [6.003, 5.475, 11.265], [0.79, 6.807, 12.091], [6.03, 9.64, 9.147], [7.02, 7.79, 6.09], [2.987, 9.493, 16.352], [2.095, 7.507, 14.968], [7.302, 1.797, 8.559], [10.14, 8.46, 10.266], [4.41, 7.724, 5.729], [0.564, 7.515, 6.56], [7.138, 8.263, 11.627], [9.622, 7.086, 5.933], [4.414, 2.258, 5.424], [3.096, 8.792, 14.905], [9.274, 0.99, 11.978], [1.221, 1.483, 9.046], [6.127, 2.892, 8.6], [3.434, 6.524, 6.21], [5.253, 4.647, 12.34], [3.928, 3.719, 7.547], [5.436, 10.142, 5.816], [4.317, 1.161, 7.765], [8.194, 6.815, 6.684], [3.628, 3.622, 5.958], [8.135, 2.38, 7.275], [2.1, 4.259, 11.443], [0.884, 2.815, 6.542], [3.536, 6.479, 7.82], [10.146, 1.416, 9.419], [1.424, 10.497, 6.622], [8.848, 4.271, 8.788], [2.868, 0.084, 5.885], [5.616, 8.594, 6.38], [9.615, 3.476, 11.197], [0.703, 9.109, 6.303], [6.079, 7.02, 11.841], [2.656, 9.925, 13.801], [4.911, 10.169, 10.112], [10.112, 3.799, 6.454], [3.97, 2.925, 9.999], [3.874, 6.224, 9.322], [1.507, 2.741, 8.059], [7.136, 8.769, 10.087], [5.041, 0.634, 14.444], [2.311, 5.917, 14.637], [2.792, 6.524, 10.418], [1.405, 5.913, 17.774], [3.246, 3.394, 19.477], [10.145, 0.677, 22.046], [8.398, 10.06, 21.759], [10.246, 1.03, 19.934], [6.646, 9.738, 23.571], [8.396, 7.337, 21.567], [8.393, 2.087, 21.56], [10.322, 4.54, 17.319], [7.396, 7.81, 14.944], [8.392, 4.199, 17.992], [4.895, 8.591, 23.148], [10.078, 6.523, 19.851], [4.654, 8.331, 14.665], [1.394, 8.593, 23.152], [1.394, 4.814, 21.762], [9.359, 5.422, 15.623], [4.894, 10.062, 21.756], [8.394, 3.338, 23.146], [6.505, 3.239, 19.25], [8.395, 4.812, 21.76], [10.156, 2.846, 16.103], [8.231, 7.36, 19.398], [3.146, 2.046, 23.515], [3.149, 7.297, 23.524], [3.292, 2.149, 12.642], [6.645, 5.926, 22.05], [4.891, 0.281, 18.199], [10.067, 10.337, 18.357], [3.006, 0.858, 19.863], [4.892, 4.813, 21.76], [6.642, 7.298, 23.519], [6.644, 2.046, 23.513], [3.102, 5.998, 19.954], [2.538, 1.763, 15.405], [4.891, 7.338, 21.564], [3.377, 8.277, 19.032], [4.892, 2.087, 21.56], [10.141, 2.045, 23.518], [1.394, 10.062, 21.759], [3.144, 0.677, 22.044], [1.391, 7.34, 21.569], [8.444, 9.361, 18.976], [8.481, 2.698, 19.484], [8.396, 8.59, 23.15], [3.26, 4.576, 17.572], [3.143, 9.739, 23.572], [1.391, 2.09, 21.562], [4.893, 3.338, 23.145], [10.146, 9.737, 23.575], [10.142, 7.295, 23.528], [1.488, 7.129, 19.364], [10.144, 5.928, 22.053], [1.491, 2.396, 19.367], [1.393, 3.34, 23.148], [6.646, 0.675, 22.044], [3.143, 5.928, 22.052], [6.312, 9.579, 14.578], [9.963, 0.234, 16.306], [1.589, 3.432, 17.528], [6.668, 0.753, 19.864], [6.496, 3.949, 17.197], [4.897, 6.936, 19.423], [4.828, 2.086, 19.32], [6.644, 4.486, 23.573], [6.736, 6.142, 19.985], [6.204, 8.398, 18.854], [10.324, 3.593, 19.358], [8.447, 6.965, 17.512], [10.144, 4.485, 23.576], [2.969, 10.009, 18.204], [3.143, 4.486, 23.575], [1.11, 4.924, 14.482], [8.585, 1.389, 18.008], [7.073, 10.236, 16.708], [6.613, 10.07, 18.491], [5.002, 5.576, 17.993], [6.633, 5.368, 15.782], [7.271, 2.534, 15.98], [4.664, 3.029, 17.397], [5.251, 6.107, 14.082], [0.98, 8.972, 18.669], [8.002, 6.5, 15.895], [9.693, 0.203, 13.46], [3.456, 5.318, 15.645], [3.4, 1.034, 14.011], [8.234, 1.094, 16.21], [6.75, 9.392, 12.691], [8.197, 0.352, 14.466], [0.31, 1.376, 14.106], [0.852, 1.528, 15.906], [1.372, 0.96, 17.746], [9.899, 3.802, 14.004], [8.576, 7.567, 12.06]]}, "structure_after_r2SCAN": {"cell_angstrom": [10.5, 10.5, 29.0], "elements": "O Si O O O O Si O O O Si O O Si O O Si Si Si O O Si O O O Si Si O Si O O O Si O O Si Si O O Si O Si O Si O O O O Si Si O O Si O O Si O O Si O O O O O O O Si O O O Si O O O Hf O O O O O Hf O O Hf O O Hf O O O Hf O O O Hf O O O Hf O Hf O O O O O O O O O O O Hf O O Hf Hf Hf O O Hf O O Hf Hf Hf Hf Hf Hf Hf O O O Hf Hf Hf O O O O O O Hf O O O O Ge O O O O Ca O Ge Ge O Ge Ge O O O Ge O Ca O", "tags": "0100100010110011011101001011001101001001100010000001001000010111011011111122122211121122122121122121112221121222221121222221212221111111211112121111111111111111111111", "positions_angstrom": [[7.891, 5.193, 6.563], [9.306, 1.9, 10.626], [6.822, 0.282, 8.293], [1.609, 0.13, 8.244], [1.811, 1.769, 10.52], [0.536, 1.276, 6.122], [8.693, 3.921, 7.227], [8.406, 7.182, 8.264], [3.035, 6.046, 13.141], [0.491, 7.145, 8.157], [8.932, 4.681, 10.304], [7.816, 1.942, 10.079], [2.058, 3.404, 5.613], [9.74, 7.282, 9.203], [9.846, 5.989, 10.199], [10.506, 9.173, 12.954], [4.563, 2.6, 8.502], [2.162, 5.897, 11.793], [2.869, 2.835, 11.159], [7.527, 5.009, 10.949], [5.439, 8.671, 7.996], [10.194, 8.01, 11.847], [3.94, 5.146, 5.475], [1.858, 6.798, 5.884], [5.373, 5.841, 9.682], [4.308, 0.776, 6.173], [6.047, 5.577, 11.21], [0.803, 6.775, 12.103], [6.03, 9.64, 9.147], [7.02, 7.79, 6.09], [3.202, 9.71, 16.144], [2.254, 7.696, 14.857], [7.302, 1.797, 8.559], [10.203, 8.455, 10.252], [4.41, 7.724, 5.729], [0.564, 7.515, 6.56], [7.218, 8.344, 11.554], [9.622, 7.086, 5.933], [4.414, 2.258, 5.424], [3.292, 8.947, 14.734], [9.438, 0.822, 11.756], [1.221, 1.483, 9.046], [6.127, 2.892, 8.6], [3.434, 6.524, 6.21], [5.212, 4.762, 12.229], [3.928, 3.719, 7.547], [5.436, 10.142, 5.816], [4.317, 1.161, 7.765], [8.194, 6.815, 6.684], [3.628, 3.622, 5.958], [8.135, 2.38, 7.275], [2.044, 4.288, 11.46], [0.884, 2.815, 6.542], [3.536, 6.479, 7.82], [10.13, 1.474, 9.31], [1.424, 10.497, 6.622], [8.848, 4.271, 8.788], [2.868, 0.084, 5.885], [5.616, 8.594, 6.38], [9.623, 3.458, 11.186], [0.703, 9.109, 6.303], [6.162, 7.106, 11.822], [2.843, 10.035, 13.596], [4.923, 10.085, 10.135], [10.112, 3.799, 6.454], [3.942, 2.987, 9.958], [3.958, 6.385, 9.315], [1.507, 2.741, 8.059], [7.224, 8.775, 10.0], [5.22, 0.794, 14.3], [2.498, 6.087, 14.727], [2.884, 6.558, 10.449], [1.652, 6.199, 17.526], [3.508, 3.613, 19.327], [10.441, 0.935, 21.759], [8.694, 10.318, 21.472], [10.504, 1.292, 19.655], [6.942, 9.996, 23.284], [8.692, 7.595, 21.28], [8.689, 2.345, 21.273], [10.654, 4.802, 16.876], [7.652, 8.099, 14.812], [8.7, 4.411, 17.639], [5.191, 8.849, 22.861], [10.374, 6.775, 19.613], [4.845, 8.472, 14.51], [1.69, 8.851, 22.865], [1.69, 5.072, 21.475], [9.499, 5.594, 15.167], [5.19, 10.319, 21.47], [8.69, 3.596, 22.859], [6.82, 3.47, 19.003], [8.691, 5.07, 21.473], [10.383, 2.993, 15.834], [8.553, 7.578, 19.095], [3.442, 2.304, 23.228], [3.445, 7.555, 23.237], [3.419, 2.256, 12.534], [6.941, 6.184, 21.764], [5.143, 0.501, 17.938], [10.313, 10.569, 18.09], [3.285, 1.102, 19.6], [5.188, 5.071, 21.473], [6.938, 7.556, 23.232], [6.94, 2.304, 23.226], [3.39, 6.197, 19.585], [2.728, 1.902, 15.2], [5.187, 7.596, 21.277], [3.649, 8.538, 18.826], [5.188, 2.345, 21.273], [10.437, 2.302, 23.232], [1.69, 10.32, 21.472], [3.44, 0.935, 21.758], [1.687, 7.598, 21.282], [8.713, 9.573, 18.715], [8.813, 2.977, 19.179], [8.692, 8.848, 22.863], [3.507, 4.898, 17.622], [3.439, 9.997, 23.285], [1.687, 2.347, 21.275], [5.189, 3.596, 22.858], [10.442, 9.995, 23.288], [10.438, 7.553, 23.241], [1.752, 7.406, 19.099], [10.44, 6.186, 21.766], [1.733, 2.643, 19.094], [1.689, 3.598, 22.861], [6.942, 0.933, 21.757], [3.439, 6.186, 21.765], [6.499, 9.759, 14.43], [10.209, 0.376, 16.03], [1.901, 3.697, 17.304], [6.933, 0.967, 19.585], [6.751, 4.198, 16.969], [5.213, 7.218, 19.152], [5.117, 2.322, 19.05], [6.94, 4.744, 23.286], [7.046, 6.41, 19.711], [6.494, 8.61, 18.487], [10.62, 3.882, 19.087], [8.89, 7.113, 17.224], [10.44, 4.743, 23.289], [3.21, 10.256, 17.985], [3.439, 4.744, 23.288], [1.313, 5.054, 14.917], [8.874, 1.628, 17.725], [7.316, 10.494, 16.473], [6.86, 10.306, 18.218], [5.351, 5.818, 17.794], [6.843, 5.641, 15.586], [7.452, 2.758, 15.74], [4.906, 3.302, 17.243], [5.35, 6.215, 13.986], [1.243, 9.232, 18.437], [8.251, 6.714, 15.63], [9.884, 0.272, 13.323], [3.748, 5.619, 15.636], [3.587, 1.129, 13.854], [8.459, 1.354, 15.953], [6.904, 9.546, 12.551], [8.382, 0.573, 14.258], [0.518, 1.499, 13.832], [1.052, 1.657, 15.649], [1.592, 1.2, 17.5], [10.272, 3.976, 13.724], [8.632, 7.611, 12.028]]}, "run_times": ["melt and quench of 2 cells with the learned potential PET-MAD, 64 runs (166 atoms): 2,285 to 4,811 s each on 4 vCPUs (AMD EPYC, Intel Xeon).", "r²SCAN relaxation, 128 runs (166 atoms): 95 to 694 s each on 16 vCPUs (AMD EPYC, Intel Xeon).", "HSE06 single point, 4 runs (166 atoms): 393 to 558 s each on 16 vCPUs (AMD EPYC)."]}